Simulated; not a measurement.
{"material": "amorphous Ge₁₃Te₅₂S₃₅", "nominal_atomic_percent": {"Ge": 13.0, "S": 35.0, "Te": 52.0}, "how_its_cells_were_made": "A learned potential (a NEP) cooled 6 melts of about 100 atoms (starting temperature 1200 K) at 0.7 K/ps, under 0.3 GPa, and another, PET-MAD, annealed them. VASP, in r²SCAN+rVV10 without spin, then relaxed each glass's atoms and volume at 0 K. The melts were cooled under a load, which was chosen to bring six trial glasses near their measured densities. So fast a quench leaves more disorder than a real glass has, and the composition may really crystallise or unmix.", "cell": "Number 4 of 6. One cell's values scatter about the glass's.", "atoms_in_the_cell": {"Ge": 13, "S": 35, "Te": 52}, "structure": {"method": "A learned potential's quench, last relaxed in r²SCAN+rVV10 by our DFT code.", "cubic_cell_side_angstrom": 14.821, "positions_angstrom": {"Ge": [[3.57, 9.76, 9.89], [0.22, 1.93, 14.45], [2.47, 1.76, 2.32], [1.33, 9.63, 12.52], [1.54, 0.8, 5.89], [12.93, 8.57, 5.63], [1.73, 12.54, 10.63], [3.16, 5.04, 2.71], [2.56, 3.33, 7.8], [1.72, 0.37, 11.86], [13.89, 4.6, 14.44], [4.73, 4.61, 10.14], [1.7, 6.7, 10.45]], "S": [[3.18, 1.24, 7.38], [0.48, 7.61, 12.11], [13.18, 2.69, 0.59], [0.13, 11.08, 11.21], [1.37, 3.67, 2.71], [1.06, 14.5, 9.82], [1.57, 4.09, 5.97], [14.51, 0.75, 12.67], [12.75, 5.06, 12.6], [0.44, 13.82, 6.44], [14.08, 12.66, 2.99], [4.13, 4.9, 8.01], [5.03, 3.82, 2.86], [10.55, 11.31, 8.58], [1.1, 3.9, 13.84], [6.7, 5.52, 10.53], [9.7, 3.07, 11.95], [12.7, 7.28, 7.46], [7.81, 3.18, 0.57], [2.98, 11.73, 9.01], [12.82, 10.74, 6.04], [6.52, 3.25, 5.91], [11.1, 7.9, 4.5], [13.92, 6.33, 1.04], [3.53, 9.73, 12.11], [8.87, 12.0, 9.39], [3.17, 1.98, 12.37], [3.32, 5.65, 11.57], [3.43, 6.32, 4.47], [2.31, 8.21, 8.9], [0.13, 2.58, 5.9], [1.2, 3.18, 9.58], [1.34, 0.47, 0.86], [2.72, 13.27, 12.49], [2.94, 0.53, 4.09]], "Te": [[10.45, 4.94, 13.39], [12.03, 13.43, 0.63], [8.61, 11.31, 11.86], [0.91, 10.23, 0.16], [10.72, 2.11, 5.23], [6.74, 0.23, 12.97], [10.21, 7.61, 7.86], [8.41, 12.81, 6.06], [11.7, 5.54, 4.97], [1.63, 10.1, 5.43], [8.14, 5.01, 6.2], [7.3, 10.02, 2.57], [10.27, 0.4, 14.25], [10.07, 0.21, 9.57], [10.97, 4.55, 2.48], [6.12, 12.76, 11.56], [12.37, 9.49, 13.72], [7.26, 8.86, 11.46], [5.6, 8.89, 5.86], [3.12, 8.98, 1.41], [4.7, 2.2, 1.11], [12.85, 0.12, 5.92], [9.39, 3.93, 9.69], [11.59, 6.96, 0.93], [7.01, 4.53, 13.32], [6.02, 6.71, 14.6], [13.85, 0.22, 3.36], [11.61, 2.39, 8.88], [10.43, 6.81, 10.49], [12.5, 12.87, 8.99], [14.79, 5.19, 9.25], [1.55, 11.84, 3.32], [9.12, 1.03, 3.2], [5.29, 11.83, 3.38], [6.19, 14.35, 6.14], [8.51, 8.23, 14.33], [5.43, 7.61, 3.46], [13.96, 10.64, 8.24], [11.38, 9.51, 11.14], [6.85, 7.03, 7.67], [6.03, 9.92, 9.14], [6.63, 10.35, 14.69], [2.89, 6.4, 0.45], [10.69, 11.01, 0.49], [0.36, 7.85, 4.56], [8.14, 4.6, 2.45], [7.68, 13.99, 0.52], [9.73, 13.25, 3.59], [4.96, 12.89, 0.88], [11.18, 13.92, 11.9], [4.79, 1.97, 10.51], [7.06, 1.65, 7.69]]}}, "density": {"method": "The volume that VASP's r²SCAN+rVV10 gave after the learned potential's quench.", "known_error": "It was about 4% under the measured density in 32 chalcogenide glasses and films.", "g_per_cm3": 4.44}, "thermal_conductivity": {"method": "Calculated by the harmonic theory of Allen and Feldman, in r²SCAN+rVV10 without spin, by our plane-wave PAW DFT code. That relaxed the cell's atoms again at its volume, to 0.003 eV/Å, and found its force constants by perturbation theory, at 300 eV and Γ. They were interpolated to 4×4×4 wavevectors, with the long-ranged forces of the Born charges. A mode's diffusivity sums its couplings to the others by the heat flux, and we gave that sum's delta function a Gaussian's standard deviation of 0.39 meV, which is four spacings of the lower half of the modes. The modes have Bose–Einstein statistics, and the structure is frozen at every temperature. Anharmonicity, the long free paths of sound waves, any electrons' heat and a film's interfaces are left out.", "known_error": "It usually reads low, and it failed its check on changes. For about 35 chalcogenide glasses and films at room temperature, it gave a median of about 0.75 of the measured value, and 0.6 to 1.15 for eight in ten. Most bulk selenides read about 0.7, as did Ge₂Sb₂Te₅, the best-measured film, while one laboratory's films and two Te-rich glasses mostly read high. It followed the changes among bulk Ge–Ga–Se glasses, but among like tellurides it did worse than assuming none. Other temperatures are unchecked, and many such glasses soften or crystallise below 600 K.", "at_300_k_w_per_m_k": 0.125, "along_x_y_and_z_at_300_k_w_per_m_k": [0.108, 0.135, 0.133], "by_temperature_w_per_m_k": {"100 K": 0.114, "150 K": 0.12, "200 K": 0.123, "250 K": 0.125, "300 K": 0.125, "400 K": 0.126, "500 K": 0.127, "600 K": 0.127}}, "dielectric_response": {"method": "Perturbation theory in r²SCAN+rVV10 by our DFT code, on one shifted k-point, with the ions' part from the harmonic modes at Γ. One soft mode can dominate that part in a cell.", "known_error": "These weren't checked against measurements, and defect levels in a quenched cell's gap can inflate them. In 99 chalcogenide cells the electronic constant was a median 6% above that of a method in VASP, and the static one 9%. In this cell, the program warned that the k-points may be too few for this response.", "electronic_dielectric_constant": 10.4, "static_dielectric_constant": 20.6, "mean_born_charges_e": {"Ge": 2.76, "S": -1.56, "Te": 0.36}}, "run_times": ["r²SCAN+rVV10 relaxation, perturbation theory with a field and Allen–Feldman sums in our DFT code (100 atoms): 871 s on 16 vCPUs (AMD EPYC)."]}